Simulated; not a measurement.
{"reaction": "GaMe(NMe2)2 → Ga(NMe2)2 + Me", "what": "Loss of Me from bis(dimethylamido)(methyl)gallium as a radical, in the gas", "ligands": {"Me": "methyl", "NMe2": "dimethylamido"}, "about": "Each species is calculated as one uncharged molecule in vacuum, in its lowest form found, whatever its form in a real solid, liquid or vapour. Molecules are chosen to fill series, and some have never been made.", "series": ["Loss of Me from MMe(NMe2)2 as a radical, in the gas", "Loss of X from Ga(NMe2)2X as a radical, in the gas", "Loss of Me from GaMeZ2 as a radical, in the gas", "Loss of Me from GaMeₙ(NMe2)₃₋ₙ as a radical, in the gas"], "method": {"program": "The DFT code, in Gaussian basis sets, with all electrons and scalar relativity (X2C).", "structures": "Shapes, conformers and spins were searched with the learned potential OrbMol-v2. The lowest few of each spin were then relaxed in PBE0-D3(BJ), which also gave the harmonic vibrations. That used x2c-TZVPPall on C and H, and the energies' basis on other atoms.", "energies": "Single points on those structures, each with a search for lower electronic states, in x2c-TZVPPall (quadruple zeta from K on) with added diffuse functions, and with no counterpoise correction. Open shells are unrestricted, and so is a singlet where that lowers it. Each species has the spin that is lowest in ωB97M-V, which is the main method. ωB97M(2) is a double hybrid.", "CCSD(T)": "On restricted Hartree–Fock orbitals, in x2c-TZVPPall, plus MP2's change on going to x2c-QZVPPall with added diffuse functions. Hf to Hg instead have cc-pwCVTZ-PP and cc-pwCVQZ-PP, with core potentials. The valence is correlated, with any shells just under it, and the rest is frozen. It isn't extrapolated to a complete basis.", "thermal_terms": "An ideal gas at 1 bar, of rigid rotors with PBE0-D3(BJ)'s unscaled harmonic vibrations. The entropy of modes under about 100 cm⁻¹ is damped by Grimme's formula. Only one conformer counts, so entropies and free energies of floppy molecules are rough. All the methods share these terms, and the spin–orbit shift.", "charges_and_bond_orders": "Intrinsic charges and spin populations come from the DFT code's own form of intrinsic atomic orbitals, and bond orders are Wiberg–Mayer indices in similar orbitals.", "spin_orbit_coupling": "Only degenerate radicals' first-order lowering is counted, from their PBE0 orbitals, or for a free atom from the DFT code's built-in PBE atom."}, "check_against_measurements": "This reaction counts as unchecked, as the check had too few cases like it. On 36 measured main-group bond enthalpies (nearly all to H, halogens or alkyls, and none of them to Ga or In), ωB97M-V is off by a mean of 10 kJ/mol (3.1%), and passes the marks that were set beforehand.", "check_of_the_search": "Of 139 random reactions that were searched again, with 2.5 times the effort and other random starts, 0 of 263 species and 2 of 32 saddles came out over 4 kJ/mol lower. The largest fall in a barrier was 41 kJ/mol (13%). The reaction enthalpies moved by a mean of 0.1 kJ/mol (0.04%). That leaves out 1 whose repeat hadn't ended.", "products_less_reactants": {"enthalpy_at_298_K_kJ_per_mol": {"ωB97M-V": 324.6, "PBE0-D3(BJ)": 312.0, "r²SCAN-D4": 291.7, "ωB97M(2)": 327.2, "CCSD(T)": 325.8}, "agreement": "The 5 values agree on its sign. They span 36 kJ/mol, or 11% of ωB97M-V's.", "its_parts_kJ_per_mol": {"ωB97M-V electronic energy": 339.3, "spin–orbit shift": 0.0, "PBE0-D3(BJ) zero-point energy": -19.1, "heating to 298 K": 4.4}, "PBE0-D3(BJ)_entropy_at_298_K_J_per_mol_K": 157, "ωB97M-V_Gibbs_energy_at_1_bar_kJ_per_mol": {"298 K": 278, "500 K": 245, "700 K": 212}, "D3(BJ)_dispersion's_part_of_PBE0's_value_kJ_per_mol": 7.1}, "the_broken_bond_in_PBE0-D3(BJ)": {"ligand": "Me", "distances_Å": {"Ga–C": 1.949}, "bond_order": 0.9, "relaxed_force_constant_N_per_m": 240, "ligand's_intrinsic_charge_e": -0.28, "ligand's_Bader_charge_e": -0.4, "electronic_energy_to_part_the_unrelaxed_fragments_kJ_per_mol": 368, "their_relaxation_afterwards_kJ_per_mol": {"the rest": -6, "the ligand": -35}}, "ceilings_on_the_rate": {"method": "A rough ceiling, as no path was searched: the equilibrium constant, times the rate at which the two products would rejoin if every collision of hard spheres 5 Å across did so, and at most kT/h. A barrier to rejoining, a change of spin or the need to line up makes the real rate lower, perhaps by powers of ten. It's the forward rate alone, in the high-pressure limit, so a small molecule at a reactor's pressure can be far slower, and a surface far faster. The rates aren't checked against measurements, and an error of 10 kJ/mol changes one 8-fold at 300 °C. The methods share their entropies, whose error can be tenfold too, and isn't in the spread.", "200 °C": {"log10_of_the_rate_per_s": {"ωB97M-V": -17.5, "PBE0-D3(BJ)": -16.1, "r²SCAN-D4": -13.8, "ωB97M(2)": -17.8, "CCSD(T)": -17.6}, "spread_across_methods_in_powers_of_ten": 3.9, "in_ωB97M-V": {"set_by": "the products' parting", "ΔH_kJ_per_mol": 325, "log10_of_the_prefactor_of_exp(−ΔH/RT)_per_s": 18.4}}, "300 °C": {"log10_of_the_rate_per_s": {"ωB97M-V": -11.2, "PBE0-D3(BJ)": -10.1, "r²SCAN-D4": -8.2, "ωB97M(2)": -11.5, "CCSD(T)": -11.3}, "spread_across_methods_in_powers_of_ten": 3.2, "in_ωB97M-V": {"set_by": "the products' parting", "ΔH_kJ_per_mol": 324, "log10_of_the_prefactor_of_exp(−ΔH/RT)_per_s": 18.3}}, "400 °C": {"log10_of_the_rate_per_s": {"ωB97M-V": -6.8, "PBE0-D3(BJ)": -5.9, "r²SCAN-D4": -4.3, "ωB97M(2)": -7.0, "CCSD(T)": -6.9}, "spread_across_methods_in_powers_of_ten": 2.8, "in_ωB97M-V": {"set_by": "the products' parting", "ΔH_kJ_per_mol": 324, "log10_of_the_prefactor_of_exp(−ΔH/RT)_per_s": 18.3}}}, "species": [{"species": "GaMe(NMe2)2", "name": "bis(dimethylamido)(methyl)gallium", "formula": "C5H15GaN2", "spin": "singlet", "starts_relaxed": {"by the learned potential": 32, "by DFT, until clearly higher": 1}, "in_PBE0-D3(BJ)": {"bonds_to_the_centre": [{"ligand": "Me", "count": 1, "distances_Å": {"Ga–C": 1.949}, "bond_order": 0.9, "relaxed_force_constant_N_per_m": 240, "ligand's_intrinsic_charge_e": -0.28}, {"ligand": "NMe2", "count": 2, "distances_Å": {"Ga–N": 1.822}, "bond_order": 0.95, "relaxed_force_constant_N_per_m": 351, "ligand's_intrinsic_charge_e": -0.31}], "angles_degrees": {"C–Ga–N": [119, 122], "N–Ga–N": [119]}, "centre's_charge_e": {"intrinsic": 0.91, "Bader": 1.52}, "dipole_moment_D": 0.22, "highest_filled_level_eV": -5.65, "orbital_gap_eV": 5.35, "zero_point_energy_kJ_per_mol": 524.5, "entropy_at_298_K_J_per_mol_K": 466, "strongest_harmonic_infrared_bands_[cm⁻¹,km/mol]": [[1013, 198], [1248, 112], [1307, 82], [2963, 464], [2992, 231]], "atoms_Å": "Ga 0.000 0.000 0.000; C -0.896 -1.368 1.060; H -1.239 -0.957 2.011; H -1.753 -1.788 0.535; H -0.205 -2.184 1.281; C -1.773 -0.068 -2.232; N -0.499 0.354 -1.716; C 0.284 1.058 -2.695; H -2.397 0.786 -2.536; H -1.659 -0.712 -3.116; H -2.333 -0.630 -1.483; H -0.165 2.021 -2.980; H 1.293 1.251 -2.330; H 0.381 0.466 -3.617; C 1.945 2.163 0.231; N 1.381 0.939 0.729; C 2.017 0.491 1.939; H 2.986 2.041 -0.104; H 1.951 2.939 1.011; H 1.366 2.553 -0.606; H 1.541 -0.415 2.319; H 1.962 1.252 2.732; H 3.083 0.264 1.786"}}, {"species": "Ga(NMe2)2", "name": "bis(dimethylamido)gallium", "formula": "C4H12GaN2", "spin": "doublet", "⟨S²⟩_in_ωB97M-V": 0.754, "starts_relaxed": {"by the learned potential": 32, "by DFT, until clearly higher": 1}, "in_PBE0-D3(BJ)": {"bonds_to_the_centre": [{"ligand": "NMe2", "count": 2, "distances_Å": {"Ga–N": 1.851}, "bond_order": 1.0, "relaxed_force_constant_N_per_m": 199, "ligand's_intrinsic_charge_e": -0.28}], "angles_degrees": {"N–Ga–N": [114]}, "centre's_charge_e": {"intrinsic": 0.55, "Bader": 1.01}, "centre's_intrinsic_spin_population": 0.69, "dipole_moment_D": 0.38, "highest_filled_level_eV": -5.34, "orbital_gap_eV": 2.82, "zero_point_energy_kJ_per_mol": 427.2, "entropy_at_298_K_J_per_mol_K": 428, "strongest_harmonic_infrared_bands_[cm⁻¹,km/mol]": [[991, 196], [1232, 86], [2969, 517], [3003, 172], [3102, 38]], "atoms_Å": "Ga 0.000 0.000 0.000; C 0.332 0.447 -2.834; N 0.897 0.568 -1.516; C 2.331 0.711 -1.534; H -0.748 0.298 -2.781; H 0.761 -0.392 -3.402; H 0.514 1.359 -3.420; H 2.622 1.650 -2.027; H 2.826 -0.107 -2.078; H 2.733 0.729 -0.520; C 1.252 1.977 1.678; N 0.726 0.638 1.579; C 0.385 0.077 2.859; H 0.572 2.654 2.215; H 1.431 2.398 0.688; H 2.207 1.980 2.223; H 1.279 -0.022 3.491; H -0.335 0.697 3.414; H -0.049 -0.918 2.743"}}, {"species": "Me", "name": "methyl radical", "formula": "CH3", "smiles": "[CH3]", "spin": "doublet", "⟨S²⟩_in_ωB97M-V": 0.753}], "run_times": ["search over shapes, conformers and spins, with the learned potential OrbMol-v2, 3 runs (4 to 23 atoms): 14 to 201 s each on 4 vCPUs (AMD EPYC).", "PBE0-D3(BJ) relaxations and vibrations, in the DFT code, 2 runs (19 to 23 atoms): 158 to 188 s each on 8 vCPUs (AMD EPYC).", "single points in four functionals, with PBE0's charges and bond orders, in the DFT code, 2 runs (19 to 23 atoms): 81 to 122 s each on 8 vCPUs (AMD EPYC).", "PBE0-D3(BJ) relaxations and vibrations, in the DFT code (4 atoms): 14 s on 4 vCPUs (Intel Xeon).", "single points in four functionals, with PBE0's charges and bond orders, in the DFT code (4 atoms): 15 s on 4 vCPUs (AMD EPYC).", "CCSD(T) in a triple-zeta basis, and MP2 in a quadruple-zeta one, in the DFT code, 2 runs (19 to 23 atoms): 491 to 1,063 s each on 32 vCPUs (AMD EPYC, Intel Xeon).", "CCSD(T) in a triple-zeta basis, and MP2 in a quadruple-zeta one, in the DFT code, in which at least one calculation stopped for want of memory (19 atoms): 67 s on 16 vCPUs (AMD EPYC).", "CCSD(T) in a triple-zeta basis, and MP2 in a quadruple-zeta one, in the DFT code (4 atoms): 4 s on 4 vCPUs (AMD EPYC).", "PBE0-D3(BJ) single points of the two unrelaxed fragments, in the DFT code (19 atoms): 10 s on 8 vCPUs (AMD EPYC)."]}